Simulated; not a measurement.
{"formula": "Sc3Zr3IrTe2", "space_group": "P-62m", "property": "plasma frequency and Fermi velocity", "method": {"name": "r²SCAN", "program": "The DFT code and BoltzTraP2 26.3.1", "known_error": "In our tests on 28 metals, its plasma frequencies missed the measured ones by 13% in the median and were mostly too high, most of all in the magnets Fe and FeSn, at 1.7 and 2.6 times the measured."}, "notes": ["BoltzTraP2 interpolated the bands from 247 irreducible k-points. The sums over the Fermi surface are at 300 K, without spin–orbit coupling. The plasma frequency is Drude's, unscreened. All electrons are taken to have one mean free path λ, which isn't calculated. Correlations that make electrons heavier are left out."], "structure": {"cell": {"a": 7.872, "c": 3.707}, "sites": [["Sc", "3f", 0.3984, 0, 0], ["Zr", "3g", 0.7537, 0, 0.5], ["Ir", "1a", 0, 0, 0], ["Te", "2d", "1/3", "2/3", 0.5]], "relaxed_in": "r²SCAN", "starting_structure": "a calculated one from the Open Quantum Materials Database"}, "values": {"plasma_frequency_eV": 2.9, "rms_fermi_velocity_1e5_m_per_s": 3.24, "resistivity_times_mean_free_path_1e-16_ohm_m2": 19.4, "lowest_plasma_frequency_eV": 1.77, "highest_plasma_frequency_eV": 4.35, "resistivity_times_mean_free_path_along_best_axis_1e-16_ohm_m2": 8.74, "resistivity_times_mean_free_path_along_worst_axis_1e-16_ohm_m2": 50.1}, "ground_state": {"method": "r²SCAN", "program": "dft", "energy_above_hull_meV_per_atom": 21, "magnetic_order": "none"}, "notes_on_the_results": {"notes": ["The plasma frequency is 1.77 eV in the ab plane and 4.35 along c, with a root mean square of 2.90. On their own k-mesh, these sums have 0.68 states per eV and atom at the Fermi level.", "The resistivity times λ is 50.1 × 10⁻¹⁶ Ω m² in the ab plane and 8.74 along c, with a harmonic mean of 19.4."]}, "run_times": {"this_property": ["r²SCAN single point with band energies (9 atoms, 275 k-points, bands at 49 k-points): 22 s on 4 vCPUs (AMD EPYC).", "r²SCAN single point with band energies, 4 runs (9 atoms, 275 k-points): from 14 s (bands at 120 k-points) to 35 s (bands at 320 k-points) on 16 vCPUs (AMD EPYC), summing to 94 s.", "BoltzTraP2, band interpolation and Boltzmann transport, 3 runs (9 atoms, 7 bands): from 3 s (120 irreducible k-points) to 4 s (49 irreducible k-points) on 4 vCPUs (AMD EPYC), summing to 10 s.", "Together these used 27 vCPU-minutes."]}}